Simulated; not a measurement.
{"formula": "CuF2", "space_group": "P2_1/c", "property": "an error bar on a formation energy", "method": {"name": "BEEF-vdW's ensemble, starting from the crystal as relaxed in r²SCAN", "program": "VASP 6.6.1", "settings": {"compare": "elements"}, "run_in": "BEEF-vdW", "as_run": ["Energies in BEEF-vdW, by VASP. Each spread is one standard deviation over its ensemble of functionals, with the structures and densities held.", "The crystal was relaxed again in BEEF-vdW, from its ground state's magnetic order, and its volume grew by 12.1%."], "by_quantity": ["formation energy: BEEF-vdW, with its ensemble's spread"], "in_general": "The crystal, its elements and competing phases are relaxed in BEEF-vdW, which has an ensemble of variants (Wellendorff et al., 2012). All variants are GGAs with the same dispersion, so their spread misses shared errors. Of our 124 nonmagnetic compounds, 65% had a measured enthalpy within one spread. BEEF-vdW's formation enthalpies averaged 0.18 eV per atom too shallow for insulators, 0.12 for carbides, nitrides and borides, and about right for intermetallics. VASP gives the energies, their parts, forces and stresses, and ASE makes the ensemble's members from the parts. Our own scripts step the structures to their minima, take differences between phases, and work out the members' spread and shares."}, "notes": ["Energies in BEEF-vdW, by VASP. Each spread is one standard deviation over its ensemble of functionals, with the structures and densities held.", "It wasn't set against any competing phase.", "All the ensemble's functionals are GGAs, so its spread leaves out what a U or exact exchange would do to d or f electrons with moments. Our 124 test compounds had no moments."], "caution": "Some of these results are doubtful; see the notes after them.", "structure": {"cell": {"a": 3.331, "b": 4.528, "c": 5.303, "beta": 120.58}, "sites": [["Cu", "2a", 0, 0, 0], ["F", "4e", 0.2483, 0.1993, 0.7904]], "relaxed_in": "r²SCAN", "starting_structure": "a measured one from the Crystallography Open Database"}, "values": {"formation_energy_in_BEEF-vdW_in_eV_per_atom": "-1.625 (relaxed again to a volume 12% larger than its ground state's)", "spread_of_the_formation_energy_over_BEEF-vdW's_ensemble_in_eV_per_atom": "0.217 (relaxed again to a volume 12% larger than its ground state's)"}, "notes_on_the_results": {"notes": ["The crystal was relaxed again in BEEF-vdW, from its ground state's magnetic order, and its volume grew by 12.1%.", "Formation energy: −1.625 eV per atom, with a spread of 0.217, from fcc Cu (space group Fm-3m) and F₂ molecules.", "In BEEF-vdW the crystal relaxed again to a volume 12% larger than its ground state's. So a difference from a value for the ground state's structure may be partly the structure's."], "on_the_method": {"uncertainty_of_the_calculation": {"formation energy": "0.22 eV per atom"}}}, "run_times": {"this_calculation": ["VASP, BEEF-vdW single point, 2 runs (12 atoms, spin-polarised): 64 s (36 k-points, light settings) and 5.0 min (192 k-points) on 16 vCPUs (AMD EPYC).", "The learned potential PET-OMat, finite-difference Hessian to precondition DFT's relaxation, 3 runs (12 atoms): 8 to 14 s each on 4 vCPUs (AMD EPYC), summing to 33 s.", "VASP, BEEF-vdW relaxation, 3 runs (12 atoms, spin-polarised): from 9.0 min (72 k-points, 3 steps) to 15 min (144 k-points, 5 steps) on 16 vCPUs (AMD EPYC), summing to 35 min.", "VASP, BEEF-vdW single point with its error ensemble, 3 runs: from 12 s (1 atom, 20×20×20 k-mesh) to 4.8 min (12 atoms, 144 k-points, spin-polarised) on 16 vCPUs, summing to 7.9 min.", "Together these used 13 vCPU-hours."]}}